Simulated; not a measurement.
{"formula": "Mg2SnGeP4", "space_group": "I-4", "property": "point defect", "of": {"defect": "Ge on Sn's site"}, "method": {"name": "DD-RSH-CAM supercell at one k-point, with the atoms held where r²SCAN left them after a search in PBEsol, and corrected for its size", "program": "VASP 6.6.1, with our DFT code for the band gap and the permittivities, and pydefect 0.10.1 for the correction", "known_error": "This sort of defect wasn't checked systematically, but donors' levels deeper than 0.1 eV were 0.4 eV from measured ones on average, and anion vacancies' 0.2 eV."}, "notes": ["Charges from +2 to −2 were calculated, in a supercell of 48 atoms whose images lie 10.8 Å apart. There, at one mean-value k-point, away from Γ, VASP relaxed 17 defect structures with PBEsol, and then, with r²SCAN, the best at each charge that the defect held. A relaxation stops, often at its first step in the second functional, once it is predicted to gain under 4 meV more in the first or 8 meV in the second, and that gain is counted. One that runs out of steps may have up to 50 meV left. The size correction (after Kumagai and Oba) uses a static permittivity of 10.5 to 11.1 by axis.", "An electron that might trap itself beside it wasn't sought. Only the nearest neighbours are listed, so longer bonds may be left out.", "The remaining notes are on the crystal's structure and ground state.", "The gap in r²SCAN is typically 20 to 30% too narrow, by our tests."], "values": {"host_band_gap_eV": 2.41, "stable_charges": [0], "transition_levels": []}, "structure": {"cell": {"a": 5.827, "c": 11.085}, "sites": [["Mg", "2a", 0, 0, 0], ["Mg", "2c", 0, 0.5, 0.25], ["Sn", "2b", 0, 0, 0.5], ["Ge", "2d", 0, 0.5, 0.75], ["P", "8g", 0.2329, 0.2652, 0.6309]], "relaxed_in": "r²SCAN", "starting_structure": "a calculated one from the Open Quantum Materials Database"}, "ground_state": {"method": "r²SCAN", "program": "our DFT code", "energy_above_hull_meV_per_atom": 7, "magnetic_order": "none"}, "notes_on_the_results": {"notes": ["VASP then ran DD-RSH-CAM on two of the defect's structures and on the perfect cell, with the atoms held. Those are the states that were stable in r²SCAN or might become so, and the hybrid hasn't tested any other charge. The valence-band top is the perfect cell's highest level, moved by r²SCAN's step from its k-point to the true top, and the gap of 2.4 eV is DD-RSH-CAM's by our DFT code. These values leave out spin–orbit coupling, which hardly changes the ground state's gap. DD-RSH-CAM's share of exact exchange falls from 100% at short range to 12% at long range, which is the inverse of the crystal's electronic permittivity, and is half way between at 0.4 Å.", "The defect is neutral at every Fermi level, with no level found in the gap. No positive state was found to be stable in the gap. No negative state was found to be stable in the gap (though the crossing (0/−1) lies only 0.25 eV inside the conduction band).", "Counting from the valence-band top, the study from r²SCAN's energies, in HSE06's gap of 2.3 eV, has no level in the gap.", "At a charge of 0, it has 4 P at 2.36 Å, where Sn had 4 P at 2.52 Å."]}, "run_times": {"this_property": ["Our DFT code, r²SCAN DFPT permittivity and Born charges with their ground state (8 atoms, 75 k-points, 7×7×7 k-mesh for the density and further k-points of its own for the field's response): 30 s on 16 vCPUs (AMD EPYC).", "Our DFT code, RPA@r²SCAN dielectric matrix at one q-point with its ground state (8 atoms, 4 k-points, 785 empty bands, 150 eV screening cutoff): 17 s on 16 vCPUs (AMD EPYC).", "Our DFT code, DD-RSH-CAM single point (8 atoms, 4×4×4 k-mesh): 33 s on 16 vCPUs (AMD EPYC).", "Our DFT code, DD-RSH-CAM's screened stand-in single point with band energies (8 atoms, 4×4×4 k-mesh, bands at 2 k-points): 51 s on 16 vCPUs (AMD EPYC).", "Our DFT code, r²SCAN single point (8 atoms, 4×4×4 k-mesh): 5 s on 4 vCPUs (Intel Xeon 6975P-C).", "Our DFT code, HSE06 single point with band energies (8 atoms, 4×4×4 k-mesh, bands at 2 k-points): 51 s on 16 vCPUs (AMD EPYC).", "Our DFT code, r²SCAN single point with band energies (8 atoms, 5×5×5 k-mesh, bands at 4 k-points): 8 s on 4 vCPUs (AMD EPYC).", "Our DFT code, r²SCAN DFPT Γ-point phonons, permittivity and Born charges with their ground state (8 atoms, 75 k-points, 7×7×7 k-mesh for the density and further k-points of its own for the field's response): 69 s on 4 vCPUs (AMD EPYC 9R45).", "pydefect, finite-size charge corrections, 19 runs: 2 to 3 s each on 4 vCPUs (Intel Xeon), summing to 40 s.", "Its runs, timed or not, include those on the perfect crystal, and the semilocal search for the defect's structures."]}}